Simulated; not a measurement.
{"formula": "InSbBr4", "space_group": "C2/c", "property": "Mössbauer parameters", "of": {"nucleus": "121Sb"}, "method": {"name": "r²SCAN+rVV10", "program": "dft", "known_error": "In our tests its isomer shifts missed 16 measured ones by 0.5 mm/s on average, and its quadrupole couplings missed 83 measured ones of various elements, three of them Sb's, by 10% in the median."}, "notes": ["The parameters are for atoms at rest. Velocities are for the γ ray of 37.13 keV. The coupling is eQVzz, for the ground level's tabulated quadrupole moment Q of −543 mb (Stone, IAEA, INDC(NDS)-0833, 2021).", "The isomer shift is against InSb, from the density at the nucleus by a straight line that is fitted to the measured shifts of 16 sites. In our tests that line put InSb itself at +0.47 mm/s, and not at zero. How well it ranks similar crystals hasn't been tested.", "Spin–orbit coupling is left out, which can move the gradients at and beside In and Sb. In our tests it moved some heavy elements' by next to nothing, and Bi's in Bi₂Se₃ by over half.", "The remaining notes are on the crystal's structure and ground state.", "The gap of a halide in r²SCAN+rVV10 is typically 25 to 35% too narrow, by our tests."], "caution": "The crystal's structure or ground state is in some doubt; see the notes after the results.", "values": {"sites": {"Sb": {"isomer_shift_mm_per_s": -6.56, "quadrupole_coupling_mm_per_s": 7.13, "Vzz_1e21_V_per_m2": -16.3, "asymmetry": 0.3, "Vzz_axis": "along b"}}}, "structure": {"cell": {"a": 9.386, "b": 14.546, "c": 6.68, "beta": 117.93}, "sites": [["In", "4e", 0, 0.1089, 0.25], ["Sb", "4e", 0, 0.4354, 0.25], ["Br", "8f", 0.2819, 0.4279, 0.2016], ["Br", "8f", 0.1115, 0.3185, 0.5725]], "relaxed_in": "r²SCAN+rVV10", "starting_structure": "a calculated one from the Alexandria database"}, "ground_state": {"method": "r²SCAN+rVV10", "program": "dft", "energy_above_hull_meV_per_atom": 156, "magnetic_order": "none"}, "notes_on_the_results": {"notes": ["By Löwdin's projections, Sb's valence shell holds 1.89 s and 2.25 p electrons, of which the p orbital along the axis of Vzz holds 0.84 electrons, and the two across it 0.71 each on average. These counts move charge from anions to cations, so they compare only between sites with like neighbours, and to about 0.03 electron. In our tests an imbalance of under 0.2 electron followed the gradient poorly. In a few test crystals an s electron was worth about −19 mm/s of shift, and a p electron +1.", "The remaining notes are on the crystal's structure and ground state.", "The crystal's relaxation moved far from the starting structure."]}, "run_times": {"this_property": ["r²SCAN+rVV10 single point with electric field gradients (12 atoms, 96 k-points): 12 s on 16 vCPUs (Intel Xeon).", "r²SCAN+rVV10 single point (12 atoms, 96 k-points): 18 s on 16 vCPUs (Intel Xeon).", "Together these used 8.0 vCPU-minutes."]}}